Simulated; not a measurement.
{"formula": "La6Bi2ON", "space_group": "Fm-3m", "property": "relaxed structure and formation energy", "method": {"name": "r²SCAN+rVV10", "program": "our DFT code"}, "notes": ["A learned potential took the relaxation's first steps, and DFT finished it. No distortion of lower symmetry was looked for, except any that an order of spins or orbitals brings, so the crystal may be unstable against one.", "The values with spin–orbit coupling rest on a further run, with no atom moved. All the others leave it out. In our tests on six compounds, our DFT code and VASP differed by 0.01 eV per atom on average in the coupling's effect on the formation energy.", "The hull is built from a list of measured and predicted phases of these elements, in the same method. Most of those were relaxed by a learned potential and then loosely by DFT, which in a few left the potential's cell as it was.", "Without spin–orbit coupling, which lowers free atoms of Tl, Pb, Bi and Po, the cohesive energy is too high.", "The states at the Fermi level are averaged over about 0.1 eV.", "Our list of phases has no other structure of this formula, so none was compared."], "values": {"formation_energy_eV_per_atom": -1.459, "energy_above_hull_meV_per_atom": 77, "cohesive_energy_eV_per_atom": 5.27, "band_gap_eV": 0.0, "states_at_fermi_level_per_eV_per_atom": 0.89, "unenhanced_sommerfeld_coefficient_mJ_per_K2_per_mol_of_atoms": 2.1, "density_g_per_cm3": 8.17, "volume_Å3_per_atom": 26.05, "magnetic_order": "none", "formation_energy_with_spin_orbit_eV_per_atom": -1.441, "band_gap_with_spin_orbit_eV": 0.0, "states_at_fermi_level_with_spin_orbit_per_eV_per_atom": 0.89, "dimensions_of_bonding": 3, "is_polar": false, "nearest_neighbours_Å": {"La–N": 2.52, "La–O": 2.55, "La–Bi": 3.58}, "neighbours": {"La": "1 N at 2.52 Å, 1 O at 2.55 Å (N–La–O 180°), 8 La (4 at 3.56 and 4 at 3.61 Å) and 4 Bi at 3.58 Å", "Bi": "12 La at 3.58 Å [cuboctahedron]", "O": "6 La at 2.55 Å [OLa₆ octahedron]", "N": "6 La at 2.52 Å [NLa₆ octahedron]"}, "lowest_mixture_of_other_formulas": [{"formula": "La2Bi", "space_group": "I4/mmm", "share_of_atoms": 0.6, "formation_energy_eV_per_atom": -0.93, "structure_is_from": "the Materials Project"}, {"formula": "La2ON", "space_group": "R-3m", "share_of_atoms": 0.4, "formation_energy_eV_per_atom": -2.445, "structure_is_from": "Alexandria"}], "energy_above_that_mixture_meV_per_atom": 77}, "structure": {"cell": {"a": 10.138}, "sites": [["La", "24e", 0.2516, 0, 0], ["Bi", "8c", 0.25, 0.25, 0.25], ["O", "4a", 0, 0, 0], ["N", "4b", 0.5, 0.5, 0.5]], "relaxed_in": "r²SCAN+rVV10", "before_relaxation": {"source": "a calculated one from the Alexandria database", "space_group": "Fm-3m", "cell": {"a": 10.196}, "sites": [["La", "24e", 0.2518, 0, 0], ["Bi", "8c", 0.25, 0.25, 0.25], ["O", "4a", 0, 0, 0], ["N", "4b", 0.5, 0.5, 0.5]]}}, "notes_on_the_results": {"notes": ["The formation energy is relative to double hcp La, rhombohedral Bi, O₂ molecules and N₂ molecules.", "No lower state came from starting with parallel or opposed spins."], "on_the_method": {"known_error": "On compounds with a large volume per atom in our tests, it missed measured formation enthalpies by 0.06 eV per atom and volumes by 1.7% on average. Its competing phases and elements may have used any of our builds. Put on one zero, their energies agreed within 0.13 meV per atom in nine of ten, but about one magnetic run in fifty ended in another state."}}, "run_times": {"relaxation_and_ground_state": ["The learned potential PET-MAD, first guess at the structure, which DFT may not use (10 atoms): 11 s on 4 vCPUs (AMD EPYC).", "Our DFT code, r²SCAN+rVV10 single point, 11 runs (10 atoms): from 7 s (5×5×5 k-mesh, light settings) to 35 s (5×5×5 k-mesh, spin-polarised, light settings) on 4 vCPUs (AMD EPYC), summing to 2.9 min.", "Our DFT code, r²SCAN+rVV10 single point, 6 runs (20 atoms, 64 k-points, spin-polarised, light settings): 11 to 13 s each on 16 vCPUs (AMD EPYC), summing to 72 s.", "Our DFT code, r²SCAN+rVV10 relaxation (10 atoms, 6×6×6 k-mesh, 4 steps): 9 s on 16 vCPUs (AMD EPYC).", "Our DFT code, r²SCAN+rVV10 single point with band energies (10 atoms, 6×6×6 k-mesh, bands at 47 k-points): 10 s on 16 vCPUs (AMD EPYC).", "Our DFT code, r²SCAN+rVV10 single point with density of states (10 atoms, 4×4×4 k-mesh, 8×8×8 k-mesh for the density of states): 14 s on 4 vCPUs (AMD EPYC).", "Our DFT code, r²SCAN+rVV10+SOC single point with density of states (10 atoms, 4×4×4 k-mesh, 8×8×8 k-mesh for the density of states): 17 s on 16 vCPUs (AMD EPYC).", "Together these used 42 vCPU-minutes."]}}